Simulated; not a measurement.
{"formula": "CrTi3Te8", "space_group": "R-3m", "property": "electric field gradients and quadrupole couplings", "method": {"name": "r²SCAN+rVV10", "program": "dft", "known_error": "In our tests on 74 crystals, none a known magnet or with a U, 83 quadrupole couplings lay typically 10% from the measured ones, but small ones can be far off, and in four salts with nearly degenerate d orbitals Fe's Mössbauer splittings were mostly 1.6 to 3 times too large."}, "notes": ["The gradients are for atoms at rest. Vzz is the tensor's principal value of largest size. A coupling is the size of eQVzz/h, for the isotope's tabulated quadrupole moment Q (Stone, IAEA, INDC(NDS)-0833, 2021). A site's number counts its element's sites in the structure's order.", "Spin–orbit coupling is left out, which can move the gradients at and beside Te. In our tests it moved some heavy elements' by next to nothing, and Bi's in Bi₂Se₃ by over half.", "The gradients are those of the magnetic state, whose order, uneven filling of the orbitals or slight distortion can give a site a gradient or an asymmetry that the structure's symmetry forbids. Where it makes a site's atoms differ, the largest is given. An NQR line leaves out the hyperfine field of that order, which would split it.", "The remaining notes are on the crystal's structure and ground state.", "r²SCAN+rVV10 can give a metal moments that are too large, or that the real one lacks, and can choose the wrong order."], "caution": "Some of these results are doubtful; see the notes after them.", "values": {"sites": {"Cr": {"Vzz_1e21_V_per_m2": -2.39, "asymmetry": 0.02, "isotope": "53Cr", "quadrupole_coupling_size_MHz": 8.67, "highest_NQR_line_MHz": 4.33}, "Ti": {"Vzz_1e21_V_per_m2": -2.81, "asymmetry": 0.05, "Vzz_axis": "along c", "isotope": "49Ti", "quadrupole_coupling_size_MHz": 16.8, "highest_NQR_line_MHz": 3.6}, "Te1": {"Vzz_1e21_V_per_m2": -14.2, "asymmetry": 0.01}, "Te2": {"Vzz_1e21_V_per_m2": -14.2, "asymmetry": 0.51}}}, "structure": {"cell": {"a": 7.509, "c": 20.596}, "sites": [["Cr", "3a", 0, 0, 0], ["Ti", "9e", 0.5, 0, 0], ["Te", "6c", 0, 0, 0.2501], ["Te", "18h", 0.1649, 0.8351, 0.0824]], "relaxed_in": "r²SCAN+rVV10", "starting_structure": "a guess, made by putting other elements into a known structure and scaling its cell"}, "ground_state": {"method": "r²SCAN+rVV10", "program": "dft", "energy_above_hull_meV_per_atom": 14, "magnetic_order": "antiferromagnetic"}, "notes_on_the_results": {"notes": ["Among the atoms of Ti, Vzz lies along 3 different directions.", "At Cr, Te1 and Te2, a coarser mesh of k-points may change the gradient by up to a quarter, or by 0.04 × 10²¹ V/m² where it is small.", "The remaining notes are on the crystal's structure and ground state.", "The crystal's relaxation began in space group C2/m with 12 atoms in the primitive cell, and ended within 0.03 Å of the higher symmetry of space group R-3m."]}, "run_times": {"this_property": ["r²SCAN+rVV10 single point with electric field gradients, 2 runs (24 atoms, spin-polarised): 2.7 min (144 k-points) and 3.4 min (294 k-points) on 16 vCPUs (Intel Xeon)."]}}